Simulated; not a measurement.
{"formula": "NbVFe4", "space_group": "F-43m", "property": "relaxed structure and formation energy", "method": {"name": "r²SCAN", "program": "dft", "known_error": "On magnetic metals in our tests, it missed measured formation enthalpies by 0.08 eV per atom and volumes by 2% on average. Its competing phases and elements may have used any of our builds. Put on one zero, their energies agreed within 0.13 meV per atom in nine of ten, but about one magnetic run in fifty ended in another state."}, "notes": ["A learned potential took the relaxation's first steps, and DFT finished it. No distortion of lower symmetry was looked for, except any that an order of spins or orbitals brings, so the crystal may be unstable against one.", "The hull is built from a list of measured and predicted phases of these elements, in the same method. Most of those were relaxed by a learned potential and then loosely by DFT, which in a few left the potential's cell as it was.", "In our tests the cohesive energies of 22 transition metals missed by 0.4 eV per atom on average, and a compound carries its elements' errors in proportion.", "The states at the Fermi level are averaged over about 0.1 eV.", "The formation energy is relative to bcc Nb, bcc V and ferromagnetic bcc Fe.", "Our list of phases has no other structure of this formula, so none was compared.", "r²SCAN puts the magnetic metals Cr, Fe and Co too low in energy beside many of their compounds, so one that has been made can seem unstable, most of all where that element is among its competing phases. In our tests, the formation energies of CoSb, Co₂P, Zr₂Co, HfCo₂, FeGe, FeSi and Cr₃Si lay about 0.1 to 0.2 eV per atom above measured ones, but those of Pt's alloys with Cr or Fe (CrPt₃, FePt, FePt₃ and Fe₃Pt) lay about as far below.", "r²SCAN can give a metal moments that are too large, or that the real one lacks, and can choose the wrong order."], "caution": "Some of these results are doubtful; see the notes after them.", "values": {"formation_energy_eV_per_atom": 0.02, "energy_above_hull_meV_per_atom": 107, "cohesive_energy_eV_per_atom": 4.94, "band_gap_eV": 0.0, "states_at_fermi_level_per_eV_per_atom": 0.97, "unenhanced_sommerfeld_coefficient_mJ_per_K2_per_mol_of_atoms": 2.28, "density_g_per_cm3": 7.81, "volume_Å3_per_atom": 13.01, "magnetic_order": "ferrimagnetic", "kind_of_order_is_decided_in_this_method": false, "net_moment_μB_per_formula_unit": 5.43, "dimensions_of_bonding": 3, "is_polar": false, "nearest_neighbours_Å": {"Fe–Fe": 2.4, "Nb–Fe": 2.81, "V–Fe": 2.81}, "neighbours": {"Nb": "12 Fe at 2.81 Å and 4 V at 2.94 Å", "V": "12 Fe at 2.81 Å and 4 Nb at 2.94 Å", "Fe": "6 Fe at 2.40 Å, 3 V at 2.81 Å and 3 Nb at 2.81 Å [icosahedron]"}, "lowest_mixture_of_other_formulas": [{"formula": "VFe3", "space_group": "Immm", "share_of_atoms": 0.619, "formation_energy_eV_per_atom": -0.115, "structure_is_from": "our own calculations"}, {"formula": "Nb6Fe7", "space_group": "R-3m", "share_of_atoms": 0.309, "formation_energy_eV_per_atom": -0.033, "structure_is_from": "the Materials Project"}, {"formula": "Nb2VFe3", "space_group": "R-3m", "share_of_atoms": 0.071, "formation_energy_eV_per_atom": -0.082, "structure_is_from": "Alexandria"}], "energy_above_that_mixture_meV_per_atom": 107}, "structure": {"cell": {"a": 6.784}, "sites": [["Nb", "4a", 0, 0, 0], ["V", "4c", 0.25, 0.25, 0.25], ["Fe", "16e", 0.6248, 0.6248, 0.6248]], "relaxed_in": "r²SCAN", "before_relaxation": {"source": "a calculated one from the Alexandria database", "space_group": "F-43m", "cell": {"a": 6.713}, "sites": [["Nb", "4a", 0, 0, 0], ["V", "4c", 0.25, 0.25, 0.25], ["Fe", "16e", 0.6247, 0.6247, 0.6247]]}}, "notes_on_the_results": {"notes": ["The magnetic order is undecided, since the lowest states are too close to rank with confidence."]}, "run_times": {"relaxation_and_ground_state": ["The learned potential PET-OMat, first guess at the structure, which DFT may not use (6 atoms): 10 s on 4 vCPUs (AMD EPYC).", "r²SCAN single point, 3 runs (6 atoms, spin-polarised): from 10 s (5×5×5 k-mesh) to 21 s (8×8×8 k-mesh, light settings) on 4 vCPUs (AMD EPYC), summing to 45 s.", "r²SCAN relaxation, 3 runs (6 atoms, 8×8×8 k-mesh, spin-polarised): from 19 s (5 steps) to 21 s (7 steps) on 4 vCPUs (AMD EPYC), summing to 59 s.", "r²SCAN relaxation (12 atoms, 256 k-points, spin-polarised, 8 steps): 40 s on 16 vCPUs (AMD EPYC).", "r²SCAN single point, 14 runs: from 8 s (6 atoms, 8×8×8 k-mesh, light settings) to 33 s (12 atoms, 256 k-points, spin-polarised, light settings) on 4 vCPUs (AMD EPYC), summing to 4.7 min.", "r²SCAN single point, 2 runs (12 atoms, 256 k-points, spin-polarised, light settings): 13 to 36 s each on 16 vCPUs (AMD EPYC).", "r²SCAN single point with band energies (6 atoms, 11×11×11 k-mesh, bands at 108 k-points, spin-polarised): 30 s on 4 vCPUs (AMD EPYC).", "Together these used 52 vCPU-minutes."]}}